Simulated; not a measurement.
{"material": "BaZr₀.₂₅Ti₀.₇₅O₃/YSc₀.₅Lu₀.₅O₃ on BaZr₀.₂₅Ti₀.₇₅O₃(001)", "family": "junctions of perovskite oxides", "design": {"substrate": "BaZr0.25Ti0.75O3", "face": "001", "first": "BaZr0.25Ti0.75O3", "second": "YSc0.5Lu0.5O3"}, "junction": "BaZr₀.₂₅Ti₀.₇₅O₃/YSc₀.₅Lu₀.₅O₃ on BaZr₀.₂₅Ti₀.₇₅O₃(001)", "structure": "perovskite", "substrate": "BaZr₀.₂₅Ti₀.₇₅O₃", "face": "(001)", "method": {"program": "dft", "version": "0.2.0 for most permittivities and relaxations of superlattices", "settings": "PAW at 520 eV. Each layer is relaxed in r²SCAN as a strained bulk crystal. Its band edges are those of a dielectric-dependent hybrid, which is PBE0 with its share of exact exchange set once to the inverse of the layer's electronic permittivity in r²SCAN. r²SCAN adds the shifts from a finer k-mesh and from spin–orbit coupling. The potentials at the atoms of an r²SCAN superlattice line up the two layers, whose middles are held while the interfaces relax, and the barriers are the mean of its two interfaces'."}, "check_against_measurements": {"summary": "The barrier for holes was compared with five measured junctions (Schafranek et al., 2011; Treske et al., 2015; Baniecki et al., 2017; Kim et al., 2019; Hoffmann et al., 2026), which are too few for a verdict. Two of the five are photoemission values that their authors think 0.3 and 0.4 eV too small, and two more junctions were left out since laboratories disagree. Its mean error was 0.58 eV in a value, more than the measured values' mean size of 0.34 eV, and 0.43 eV in a change between two junctions, which beats predicting no change (0.73 eV) only through one of the five. Two barriers calculated as 1.1 eV were measured as 0.16 and 0.30 eV, and one calculated as −0.54 eV as 0.15 eV. HSE06, which hadn't been chosen beforehand, did better on the same five, with 0.37 eV in a value and 0.16 eV in a change. The barrier for electrons did worse than predicting no change, with a mean error of 1.2 eV on six junctions, whose values were derived from valence offsets and gaps, or from tunnelling fits that their authors call underestimates (Kim et al., 2017 and 2019; Cho et al., 2021). Alloys and the gaps are unchecked.", "properties": {"barrier for holes": {"bar": "missed, with too few cases, an error in a change of 0.43 eV, against a bar of 0.35 and 0.73 for predicting no change, and an error in a value of 0.58 eV, against a bar of 0.17", "least_change_taken_as_resolved": "0.75 eV"}}, "failed": {"barrier for electrons": "an error in a change of 0.83 eV, against a bar of 0.13 and 0.27 for predicting no change"}}, "warnings": "An alloy is one small ordered cell, the interfaces are undoped, and the atoms don't vibrate. Whether a layer could be grown, or would relax its strain, separate or take another structure, is untested. Each bulk layer keeps a centre of inversion, so a ferroelectric is calculated unpolarised. The superlattice's free planes can polarise. In five junctions with a titanate, barring their moves in the plane changed the r²SCAN line-up by up to 0.05 eV. Relaxed in the DFT code's r²SCAN, eleven alloys' lattice constants lay from 0.1% below to 0.8% above the interpolated ones, so an alloy's strains can be out by that much. Two B cations in equal amounts are in rock-salt order, whose gap may be far from a random alloy's. The layers share an AO plane at one interface and a BO₂ plane at the other, and the barriers are the mean of the two. Those planes leave no charge even where the cations' valences differ, so any electron gas is left out.", "definitions": "The barrier for electrons is the second layer's conduction edge less the first's, and that for holes is the first's valence edge less the second's. Of the four methods, the last is the result, and the only one that the check against measurements speaks of. The substrate only sets the lattice in the plane. Strain is positive under tension, against a lattice that in an alloy is interpolated linearly between calculated ones.", "barriers_from_the_first_layer_into_the_second_eV": {"r²SCAN": {"electrons": 3.369, "holes": -0.708}, "HSE06": {"electrons": 3.46, "holes": -0.586}, "dielectric-dependent hybrid": {"electrons": 3.625, "holes": -0.274}, "that hybrid with spin–orbit coupling": {"electrons": 3.622, "holes": -0.38}}, "calculated_alignment": "staggered (type II)", "layers": [{"material": "BaZr₀.₂₅Ti₀.₇₅O₃", "is_an_ordered_model_of_an_alloy": true, "strains_along_the_cell_vectors_in_the_plane_percent": [0.0, 0.0], "principal_strains_in_the_plane_percent": [0.0, 0.0], "strain_along_the_growth_percent": 0.02, "mean_bonds_A": {"Zr–O": 2.093, "Ti–O": 2.0}, "mean_B_O_B_angles_degrees": {"in the plane": 180.0, "across the plane": 180.0}, "electronic_permittivity_r2scan": 5.55, "share_of_exact_exchange": 0.18, "orbitals_of_the_edges_r2scan": {"valence": {"O 2p": 0.998}, "conduction": {"Ti 3d": 0.995}}, "gap_eV": {"r²SCAN": 2.228, "HSE06": 3.299, "dielectric-dependent hybrid": 3.408, "that hybrid with spin–orbit coupling": 3.402}, "structure_before_relaxing_A": {"symbols": ["O", "O", "O", "O", "O", "O", "O", "O", "O", "O", "O", "O", "Zr", "Ti", "Ti", "Ti", "Ba", "Ba", "Ba", "Ba"], "cell": [[5.723, 0.0, 0.0], [0.0, 5.723, 0.0], [0.0, 0.0, 8.094]], "positions": [[1.287675, 1.573825, -0.202339], [4.149175, 1.287675, 0.202339], [1.573825, 4.435325, -0.202339], [4.435325, 4.149175, 0.202339], [0.286166, 0.0, 2.0235], [2.575334, 2.8615, 2.0235], [1.287675, 1.573825, 4.249339], [4.149175, 1.287675, 3.844661], [1.573825, 4.435325, 4.249339], [4.435325, 4.149175, 3.844661], [-0.286166, 0.0, 6.0705], [3.147666, 2.8615, 6.0705], [0.0, 0.0, 0.0], [2.8615, 2.8615, 0.0], [0.0, 0.0, 4.047], [2.8615, 2.8615, 4.047], [2.8615, 0.0, 2.0235], [0.0, 2.8615, 2.0235], [2.8615, 0.0, 6.0705], [0.0, 2.8615, 6.0705]]}, "structure_after_relaxing_A": {"symbols": ["O", "O", "O", "O", "O", "O", "O", "O", "O", "O", "O", "O", "Zr", "Ti", "Ti", "Ti", "Ba", "Ba", "Ba", "Ba"], "cell": [[5.723, 0.0, 0.0], [0.0, 5.723, 0.0], [3.3e-05, -0.000133, 8.095959]], "positions": [[1.477608, 1.477364, 8.095919], [4.245501, 1.477572, 3.5e-05], [1.477532, 4.245295, 8.095925], [4.245426, 4.245502, 4e-05], [8.3e-05, -7.7e-05, 2.100063], [2.861474, 2.861434, 2.055308], [1.431238, 1.431197, 4.048009], [4.291755, 1.431162, 4.047949], [1.431278, 4.291704, 4.04801], [4.291795, 4.29167, 4.04795], [5.722951, -5.6e-05, 5.995896], [2.861559, 2.861432, 6.040652], [-0.0, -0.0, -0.0], [2.8615, 2.8615, -0.0], [1.7e-05, -6.7e-05, 4.04798], [2.861517, 2.861433, 4.04798], [2.861515, -6.3e-05, 2.069485], [1.5e-05, 2.861424, 2.069482], [2.861518, -7e-05, 6.026474], [1.8e-05, 2.861443, 6.026477]]}}, {"material": "YSc₀.₅Lu₀.₅O₃", "is_an_ordered_model_of_an_alloy": true, "strains_along_the_cell_vectors_in_the_plane_percent": [1.04, 1.04], "principal_strains_in_the_plane_percent": [1.04, 1.04], "strain_along_the_growth_percent": -0.52, "mean_bonds_A": {"Sc–O": 2.12, "Lu–O": 2.205}, "warning": "The spin–orbit shift of a valence edge with Lu 4f in it is r²SCAN's, and is too large. In LaLuO₃ the DFT code gives 0.21 eV in r²SCAN, and 0.04 eV in the hybrid itself.", "mean_B_O_B_angles_degrees": {"in the plane": 139.5, "across the plane": 132.6}, "electronic_permittivity_r2scan": 4.25, "share_of_exact_exchange": 0.235, "orbitals_of_the_edges_r2scan": {"valence": {"O 2p": 0.84, "Lu 4f": 0.15, "Y 4d": 0.005}, "conduction": {"O 2s": 0.005, "O 2p": 0.076, "Sc 3d": 0.516, "Lu 5d": 0.168, "Y 4d": 0.233}}, "gap_eV": {"r²SCAN": 4.889, "HSE06": 6.173, "dielectric-dependent hybrid": 6.76, "that hybrid with spin–orbit coupling": 6.644}, "structure_before_relaxing_A": {"symbols": ["O", "O", "O", "O", "O", "O", "O", "O", "O", "O", "O", "O", "Sc", "Lu", "Lu", "Sc", "Y", "Y", "Y", "Y"], "cell": [[5.723, 0.0, 0.0], [0.0, 5.723, 0.0], [0.0, 0.0, 7.960351]], "positions": [[1.287675, 1.573825, -0.199011], [4.149175, 1.287675, 0.199011], [1.573825, 4.435325, -0.199011], [4.435325, 4.149175, 0.199011], [0.286146, 0.0, 1.990088], [2.575354, 2.8615, 1.990088], [1.287675, 1.573825, 4.179187], [4.149175, 1.287675, 3.781164], [1.573825, 4.435325, 4.179187], [4.435325, 4.149175, 3.781164], [-0.286146, 0.0, 5.970263], [3.147646, 2.8615, 5.970263], [0.0, 0.0, 0.0], [2.8615, 2.8615, 0.0], [0.0, 0.0, 3.980175], [2.8615, 2.8615, 3.980175], [2.8615, 0.0, 1.990088], [0.0, 2.8615, 1.990088], [2.8615, 0.0, 5.970263], [0.0, 2.8615, 5.970263]]}, "structure_after_relaxing_A": {"symbols": ["O", "O", "O", "O", "O", "O", "O", "O", "O", "O", "O", "O", "Sc", "Lu", "Lu", "Sc", "Y", "Y", "Y", "Y"], "cell": [[5.723, 0.0, 0.0], [0.0, 5.723, 0.0], [0.053471, 0.0, 7.968646]], "positions": [[1.080817, 1.770632, 7.438328], [3.991691, 1.054592, 0.573408], [1.784779, 4.668408, 7.395239], [4.695654, 3.952368, 0.530318], [0.797808, 0.38331, 1.948441], [2.090427, 3.24481, 2.035882], [1.156927, 1.806908, 4.557731], [3.915582, 1.090868, 3.454005], [1.860889, 4.632132, 4.514641], [4.619544, 3.916092, 3.410915], [4.978662, -0.38331, 6.020205], [3.686044, 2.47819, 5.932765], [-0.0, -0.0, -0.0], [2.8615, 2.8615, 0.0], [0.026735, -0.0, 3.984323], [2.888235, 2.8615, 3.984323], [2.942369, -0.304616, 2.020197], [-0.054134, 2.556884, 1.964126], [2.834102, 0.304616, 5.94845], [0.107604, 3.166116, 6.00452]]}}], "superlattice": {"thicknesses_A": {"BaZr₀.₂₅Ti₀.₇₅O₃": 22.3, "YSc₀.₅Lu₀.₅O₃": 25.9}, "atoms_held": [1, 3, 6, 8, 11, 14, 17, 20, 23, 26, 29, 31, 34, 36, 39, 42, 45, 48, 51, 53, 56, 59, 63, 66, 70, 73, 76, 79, 82, 85, 89, 92, 95, 98, 102, 105, 108, 111, 115, 118], "structure_before_relaxing_A": {"symbols": ["O", "O", "O", "O", "O", "O", "O", "O", "O", "O", "O", "O", "O", "O", "O", "O", "O", "O", "O", "O", "O", "O", "O", "O", "O", "O", "O", "O", "O", "O", "O", "O", "O", "Zr", "Zr", "Zr", "Ti", "Ti", "Ti", "Ti", "Ti", "Ti", "Ti", "Ti", "Ba", "Ba", "Ba", "Ba", "Ba", "Ba", "Ba", "Ba", "Ba", "Ba", "Ba", "O", "O", "O", "O", "O", "O", "O", "O", "O", "O", "O", "O", "O", "O", "O", "O", "O", "O", "O", "O", "O", "O", "O", "O", "O", "O", "O", "O", "O", "O", "O", "O", "O", "O", "O", "O", "O", "O", "O", "Sc", "Sc", "Sc", "Lu", "Lu", "Lu", "Lu", "Lu", "Lu", "Lu", "Sc", "Sc", "Sc", "Y", "Y", "Y", "Y", "Y", "Y", "Y", "Y", "Y", "Y", "Y", "Y", "Y"], "cell": [[5.723, 0.0, 0.0], [0.0, 5.723, 0.0], [0.173871, -0.000366, 48.161987]], "positions": [[1.651446, 1.477131, 48.161947], [1.477608, 1.477364, 8.095919], [1.477641, 1.477231, 16.191878], [4.245534, 1.477439, 8.095994], [4.245567, 1.477306, 16.191953], [1.65137, 4.245062, 48.161953], [1.477532, 4.245295, 8.095925], [1.477565, 4.245162, 16.191884], [4.245459, 4.245369, 8.095999], [4.245492, 4.245236, 16.191958], [5.723083, 5.722923, 2.100063], [5.723116, 5.72279, 10.196022], [5.723149, 5.722657, 18.291981], [2.861474, 2.861434, 2.055308], [2.861507, 2.861301, 10.151267], [2.86154, 2.861168, 18.247226], [1.431238, 1.431197, 4.048009], [1.431271, 1.431064, 12.143968], [1.431304, 1.430931, 20.239927], [4.291755, 1.431162, 4.047949], [4.291788, 1.431029, 12.143908], [4.291821, 1.430896, 20.239867], [1.431278, 4.291704, 4.04801], [1.431311, 4.291571, 12.143969], [1.431344, 4.291438, 20.239928], [4.291795, 4.29167, 4.04795], [4.291828, 4.291537, 12.143909], [4.291861, 4.291404, 20.239868], [5.722951, 5.722944, 5.995896], [5.722984, 5.722811, 14.091855], [2.861559, 2.861432, 6.040652], [2.861592, 2.861299, 14.136611], [2.861625, 2.861166, 22.23257], [-0.0, 0.0, -0.0], [5.723033, 5.722867, 8.095959], [5.723066, 5.722734, 16.191918], [2.861533, 2.861367, 8.095959], [2.861566, 2.861234, 16.191918], [5.723017, 5.722933, 4.04798], [5.72305, 5.7228, 12.143939], [5.723083, 5.722667, 20.239898], [2.861517, 2.861433, 4.04798], [2.86155, 2.8613, 12.143939], [2.861583, 2.861167, 20.239898], [2.861515, 5.722937, 2.069485], [2.861548, 5.722804, 10.165444], [2.861581, 5.722671, 18.261403], [5.723015, 2.861424, 2.069482], [5.723048, 2.861291, 10.165441], [5.723081, 2.861158, 18.2614], [2.861518, 5.72293, 6.026474], [2.861551, 5.722797, 14.122433], [5.723018, 2.861443, 6.026477], [5.723051, 2.86131, 14.122436], [5.723084, 2.861177, 22.218395], [1.040805, 1.770266, 23.725731], [1.094276, 1.770266, 31.694377], [1.147747, 1.770266, 39.663023], [4.00515, 1.054226, 24.829457], [4.058621, 1.054226, 32.798103], [4.112092, 1.054226, 40.766749], [3.991691, 1.054592, 0.573408], [1.744767, 4.668042, 23.682642], [1.798238, 4.668042, 31.651288], [1.851709, 4.668042, 39.619934], [4.709113, 3.952002, 24.786367], [4.762584, 3.952002, 32.755013], [4.816055, 3.952002, 40.723659], [4.695654, 3.952368, 0.530318], [0.811267, 0.382944, 26.20449], [0.864738, 0.382944, 34.173136], [0.918209, 0.382944, 42.141782], [2.103886, 3.244444, 26.291931], [2.157357, 3.244444, 34.260577], [2.210828, 3.244444, 42.229223], [1.170386, 1.806542, 28.81378], [1.223857, 1.806542, 36.782426], [1.277328, 1.806542, 44.751072], [3.929041, 1.090502, 27.710054], [3.982512, 1.090502, 35.6787], [4.035983, 1.090502, 43.647346], [1.874348, 4.631766, 28.77069], [1.927819, 4.631766, 36.739336], [1.98129, 4.631766, 44.707982], [4.633003, 3.915726, 27.666964], [4.686474, 3.915726, 35.63561], [4.739945, 3.915726, 43.604256], [4.93865, 5.339324, 22.307608], [4.992121, 5.339324, 30.276254], [5.045592, 5.339324, 38.2449], [5.099063, 5.339324, 46.213546], [3.699503, 2.477824, 30.188814], [3.752974, 2.477824, 38.15746], [3.806445, 2.477824, 46.126106], [5.736459, 5.722634, 24.256049], [5.78993, 5.722634, 32.224695], [5.843401, 5.722634, 40.193341], [2.874959, 2.861134, 24.256049], [2.92843, 2.861134, 32.224695], [2.981901, 2.861134, 40.193341], [2.8615, 2.8615, -0.0], [5.763194, 5.722634, 28.240372], [5.816665, 5.722634, 36.209018], [5.870136, 5.722634, 44.177664], [2.901694, 2.861134, 28.240372], [2.955165, 2.861134, 36.209018], [3.008636, 2.861134, 44.177664], [2.955828, 5.418018, 26.276246], [3.009299, 5.418018, 34.244892], [3.06277, 5.418018, 42.213538], [5.682325, 2.556518, 26.220175], [5.735796, 2.556518, 34.188821], [5.789267, 2.556518, 42.157467], [2.79409, 0.30425, 22.235853], [2.847561, 0.30425, 30.204499], [2.901032, 0.30425, 38.173145], [2.954503, 0.30425, 46.141791], [0.121063, 3.16575, 30.260569], [0.174534, 3.16575, 38.229215], [0.228005, 3.16575, 46.197861]]}, "structure_after_relaxing_A": {"symbols": ["O", "O", "O", "O", "O", "O", "O", "O", "O", "O", "O", "O", "O", "O", "O", "O", "O", "O", "O", "O", "O", "O", "O", "O", "O", "O", "O", "O", "O", "O", "O", "O", "O", "Zr", "Zr", "Zr", "Ti", "Ti", "Ti", "Ti", "Ti", "Ti", "Ti", "Ti", "Ba", "Ba", "Ba", "Ba", "Ba", "Ba", "Ba", "Ba", "Ba", "Ba", "Ba", "O", "O", "O", "O", "O", "O", "O", "O", "O", "O", "O", "O", "O", "O", "O", "O", "O", "O", "O", "O", "O", "O", "O", "O", "O", "O", "O", "O", "O", "O", "O", "O", "O", "O", "O", "O", "O", "O", "O", "Sc", "Sc", "Sc", "Lu", "Lu", "Lu", "Lu", "Lu", "Lu", "Lu", "Sc", "Sc", "Sc", "Y", "Y", "Y", "Y", "Y", "Y", "Y", "Y", "Y", "Y", "Y", "Y", "Y"], "cell": [[5.723, 0.0, 0.0], [0.0, 5.723, 0.0], [0.173871, -0.000366, 48.161987]], "positions": [[1.263571, 1.674594, 47.610886], [1.477608, 1.477364, 8.095919], [1.456171, 1.481961, 16.181641], [4.245534, 1.477439, 8.095994], [4.231443, 1.47448, 16.213197], [1.836304, 4.620268, 47.575615], [1.477532, 4.245295, 8.095925], [1.470465, 4.246239, 16.160955], [4.245459, 4.245369, 8.095999], [4.234909, 4.236686, 16.205919], [5.814253, 5.751847, 2.075125], [5.723116, 5.72279, 10.196022], [5.754618, 5.654008, 18.290925], [2.764807, 2.895413, 2.168436], [2.861507, 2.861301, 10.151267], [2.775861, 2.849311, 18.241088], [1.471635, 1.440628, 4.127524], [1.431271, 1.431064, 12.143968], [1.44761, 1.246873, 20.373967], [4.25523, 1.470623, 4.063114], [4.291788, 1.431029, 12.143908], [4.331287, 1.398983, 20.086473], [1.37104, 4.311922, 4.123426], [1.431311, 4.291571, 12.143969], [1.436948, 4.227907, 20.366521], [4.323559, 4.342928, 4.058573], [4.291828, 4.291537, 12.143909], [4.142491, 4.317445, 20.23581], [5.702787, 5.746162, 6.011622], [5.722984, 5.722811, 14.091855], [2.870034, 2.87829, 6.093575], [2.861592, 2.861299, 14.136611], [3.014262, 2.509192, 22.078542], [-0.1058, 0.008556, -0.086106], [5.723033, 5.722867, 8.095959], [5.710468, 5.723692, 16.201482], [2.861533, 2.861367, 8.095959], [2.839424, 2.866446, 16.174976], [5.728552, 5.569315, 4.066275], [5.72305, 5.7228, 12.143939], [5.679475, 5.857804, 20.284459], [2.842357, 2.704762, 4.082985], [2.86155, 2.8613, 12.143939], [2.845422, 3.004301, 20.226751], [2.84649, 5.654599, 2.171938], [2.861548, 5.722804, 10.165444], [2.833662, 5.751929, 18.225161], [5.720795, 2.782817, 2.174259], [5.723048, 2.861291, 10.165441], [5.701569, 2.888241, 18.236623], [2.8634, 5.68315, 6.072684], [2.861551, 5.722797, 14.122433], [5.714033, 2.827261, 6.073079], [5.723051, 2.86131, 14.122436], [5.705059, 2.986764, 22.21774], [0.996072, 1.883332, 24.127525], [1.094276, 1.770266, 31.694377], [1.141501, 1.780669, 39.655412], [4.076987, 1.132442, 24.639621], [4.058621, 1.054226, 32.798103], [4.123459, 1.070787, 40.73124], [3.845102, 0.947955, 0.07752], [1.972263, 4.856757, 23.629311], [1.798238, 4.668042, 31.651288], [1.848021, 4.6703, 39.604975], [4.685278, 4.075613, 24.765214], [4.762584, 3.952002, 32.755013], [4.792833, 3.977598, 40.7142], [4.801774, 3.852616, 0.095488], [0.877778, 0.324465, 26.228082], [0.864738, 0.382944, 34.173136], [0.957943, 0.401068, 42.091176], [2.13528, 3.321621, 26.293479], [2.157357, 3.244444, 34.260577], [2.188886, 3.264084, 42.19919], [1.245346, 1.790454, 28.823938], [1.223857, 1.806542, 36.782426], [1.314753, 1.780048, 44.746317], [4.043266, 1.186975, 27.55541], [3.982512, 1.090502, 35.6787], [4.084057, 1.123703, 43.568524], [1.851575, 4.594539, 28.853355], [1.927819, 4.631766, 36.739336], [1.984675, 4.626164, 44.699067], [4.630912, 3.986762, 27.621218], [4.686474, 3.915726, 35.63561], [4.745928, 3.931984, 43.558049], [5.265521, 5.737189, 22.157094], [4.989391, 5.349818, 30.272247], [5.045592, 5.339324, 38.2449], [5.142929, 5.388198, 46.099277], [3.735482, 2.475019, 30.176812], [3.752974, 2.477824, 38.15746], [3.784056, 2.529942, 46.031758], [5.902546, 5.749872, 24.297973], [5.78993, 5.722634, 32.224695], [5.851092, 5.728149, 40.167095], [2.840662, 2.892738, 24.293691], [2.92843, 2.861134, 32.224695], [2.971866, 2.866529, 40.176271], [2.911735, 2.909204, -0.081293], [5.803706, 5.739806, 28.234421], [5.816665, 5.722634, 36.209018], [5.912021, 5.720789, 44.090282], [2.944396, 2.901473, 28.226135], [2.955165, 2.861134, 36.209018], [3.00248, 2.876331, 44.122838], [3.091965, 5.45879, 26.159831], [3.009299, 5.418018, 34.244892], [3.099151, 5.42209, 42.168692], [5.71302, 2.566509, 26.167986], [5.735796, 2.556518, 34.188821], [5.769035, 2.554473, 42.113301], [3.002663, 0.246371, 22.067902], [2.84027, 0.310932, 30.224847], [2.901032, 0.30425, 38.173145], [2.950004, 0.359438, 46.125407], [0.165934, 3.182325, 30.238975], [0.174534, 3.16575, 38.229215], [0.214436, 3.167903, 46.147607]]}}, "run_times": ["r²SCAN relaxation of a strained layer in the DFT code, 4 runs (20 atoms): 32 to 135 s each on 16 vCPUs (AMD EPYC, Intel Xeon).", "r²SCAN bands and permittivity of a strained layer in the DFT code (20 atoms): 442 s on 16 vCPUs (AMD EPYC).", "r²SCAN, HSE06, dielectric-dependent hybrid and spin–orbit levels of a strained layer in the DFT code, 2 runs (20 atoms): 151 to 200 s each on 16 vCPUs (AMD EPYC).", "r²SCAN bands and permittivity of a strained layer in the DFT code (20 atoms): 226 s on 16 vCPUs (Intel Xeon).", "r²SCAN relaxation of the superlattice (120 atoms): 304 s on 16 vCPUs (AMD EPYC)."]}